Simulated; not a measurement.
{"formula": "CsZnVCl6", "space_group": "C2", "property": "effective masses", "method": {"name": "r²SCAN+U+rVV10 without spin–orbit coupling or phonons, as the bare bands' conductivity masses, averaged over each edge's carriers at 300 K", "program": "The DFT code and BoltzTraP2 26.3.1"}, "notes": ["A carrier's mass is the harmonic mean over directions.", "The distance to the next band is the least at one k-point, among the states within 0.1 eV of the edge.", "The masses are averaged over magnetic domains.", "The moments are held in their order, which a real crystal may have lost at 300 K. Another order, even of nearly the same energy, can halve or double a heavy mass.", "Values are capped at 50 mₑ. A heavier mass is only rough, and the interpolation's noise can make it far too light.", "These masses can depend strongly on the U, and with the same U two codes differed by a quarter in one of our tests. Real carriers in such a crystal may hop as small polarons, which are left out.", "The remaining notes are on the crystal's structure and ground state.", "In our tests on five chlorides and bromides, the gap in r²SCAN with a U was up to 1.5 eV too narrow.", "r²SCAN+U+rVV10 can choose the wrong magnetic order, or give one to a crystal that really has none.", "With a U, an order of the d orbitals can distort a crystal far more than it really does."], "caution": "Some of these results are doubtful; see the notes after them.", "values": {"electron_mass_mₑ": 26, "electron_masses_by_direction_mₑ": {"along b": 15, "at 18° from the normal to the bc plane": 26, "at 18° from c": "over 50"}, "electron_density_of_states_mass_mₑ": 10, "effective_density_of_conduction_states_at_300_K_per_cm3": 8.4e+20, "distance_to_the_next_conduction_band_of_its_spin_eV": 1.19, "hole_mass_mₑ": 21, "hole_masses_by_direction_mₑ": {"along b": 11, "at 18° from a": 26, "at 18° from the normal to the ab plane": "over 50"}, "hole_density_of_states_mass_mₑ": 11, "effective_density_of_valence_states_at_300_K_per_cm3": 9.5e+20, "distance_to_the_next_valence_band_of_its_spin_eV": 0.05}, "structure": {"cell": {"a": 6.295, "b": 10.832, "c": 7.776, "beta": 90.59}, "sites": [["Cs", "2a", 0, 0, 0], ["Zn", "2b", 0, 0.3309, 0.5], ["V", "2b", 0, 0.6671, 0.5], ["Cl", "4c", 0.1252, 0.5015, 0.6798], ["Cl", "4c", 0.1786, 0.8114, 0.6786], ["Cl", "4c", 0.1883, 0.1801, 0.6759]], "relaxed_in": "r²SCAN+U+rVV10 (U = 1 eV on V)", "starting_structure": "a calculated one from the Alexandria database"}, "ground_state": {"method": "r²SCAN+U+rVV10", "program": "dft", "energy_above_hull_meV_per_atom": 46, "magnetic_order": "antiferromagnetic"}, "notes_on_the_results": {"notes": ["Electrons: 15.0 mₑ along b, 26.3 at 18° from the normal to the bc plane and 100 at 18° from c, with a harmonic mean of 26.3. Their density-of-states mass, with all bands and valleys, is 10.4 mₑ. At the edge's own wavevector, the next band of its spin lies 1.19 eV higher. Among the states within 0.1 eV of the edge, that vertical distance is no smaller.", "Holes: 10.6 mₑ along b, 26.1 at 18° from a and 78 at 18° from the normal to the ab plane, with a harmonic mean of 20.7. Their density-of-states mass, with all bands and valleys, is 11.3 mₑ. At the edge's own wavevector, the next band of its spin lies 0.14 eV lower. Among the states within 0.1 eV of the edge, that vertical distance falls to about 0.05 eV.", "The gap of these bands, 1.59 eV, is well under HSE06's, 3.03, but HSE06 can overstate the gaps of such compounds, so either may be the nearer.", "The magnetic cell is twice as large as the crystal's primitive cell. That folds the bands, so the next band can be the same one, brought from another wavevector.", "The remaining notes are on the crystal's structure and ground state.", "The crystal's relaxation began in space group P312 with 9 atoms in the primitive cell, and didn't keep that symmetry."], "on_the_method": {"known_error": "We have no test on magnets or on bands as narrow as its electrons' and holes', whose masses depend strongly on the functional and the U, and whose real carriers often hop as small polarons."}}, "run_times": {"this_property": ["r²SCAN+U+rVV10 single point with band energies, 4 runs (18 atoms, 72 k-points, spin-polarised): from 38 s (bands at 58 k-points) to 5.8 min (bands at 320 k-points) on 16 vCPUs, summing to 10 min.", "BoltzTraP2, band interpolation and Boltzmann transport (18 atoms, 6 bands, 312 irreducible k-points): 2 s on 4 vCPUs (AMD EPYC).", "Together these used 2.8 vCPU-hours."]}}